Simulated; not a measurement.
{"formula": "SrHfGe2O7", "space_group": "C2", "property": "infrared spectrum", "method": {"name": "r²SCAN, from the harmonic vibrations at Γ and the Born charges", "program": "dft", "known_error": "In our tests of r²SCAN on 200 measured infrared and Raman lines of 41 crystals, half of the frequencies were within 1.6% and nine in ten within 7%, soft ones worst, but no intensity was compared with a measurement."}, "notes": ["By symmetry, the optical modes are 14A + 16B, seen in both Raman and infrared spectra.", "Only a few kinds of bond are examined in naming a mode's motion, so it may also stretch others.", "The lines are at their harmonic, transverse frequencies. Stability away from Γ wasn't calculated. Intensities are areas, averaged over directions and for a mole of the formula as it's written. A relative one has the largest as 100. Brackets give the direction of the field that is absorbed. Only the main shares of the kinetic energy are given.", "The values leave out spin–orbit coupling.", "The remaining notes are on the crystal's structure and ground state.", "The gap in r²SCAN is typically 20 to 30% too narrow, by our tests."], "caution": "Some of these results are doubtful; see the notes after them.", "structure": {"cell": {"a": 7.2, "b": 8.835, "c": 4.846, "beta": 100.15}, "sites": [["Sr", "2a", 0, 0, 0], ["Hf", "2a", 0, 0.5949, 0], ["Ge", "4c", 0.2165, 0.2713, 0.4275], ["O", "2b", 0, 0.1935, 0.5], ["O", "4c", 0.1224, 0.7771, 0.2628], ["O", "4c", 0.1758, 0.439, 0.235], ["O", "4c", 0.2169, 0.6284, 0.7846]], "relaxed_in": "r²SCAN", "starting_structure": "a calculated one from the Open Quantum Materials Database"}, "values": {"infrared_active_lines": 30, "strongest_line_cm-1": 727, "its_intensity_km_per_mol": 1639, "total_intensity_km_per_mol": 8671, "highest_polar_longitudinal_frequency_cm-1": 884, "lines": [{"frequency_cm-1": 59, "symmetry": "B (⊥ b)", "relative_intensity": 4, "raman_active": true, "kinetic_energy": "Sr 75%"}, {"frequency_cm-1": 112, "symmetry": "B (⊥ b)", "relative_intensity": 0, "raman_active": true, "kinetic_energy": "O 45%, Ge 22%, Sr 20%"}, {"frequency_cm-1": 125, "symmetry": "A (∥ b)", "relative_intensity": 0, "raman_active": true, "kinetic_energy": "O 35%, Sr 29%, Ge 18%"}, {"frequency_cm-1": 150, "symmetry": "A (∥ b)", "relative_intensity": 0, "raman_active": true, "kinetic_energy": "O 57%, Ge 28%", "motion": "bends Ge₂O₇ groups"}, {"frequency_cm-1": 155, "symmetry": "B (⊥ b)", "relative_intensity": 2, "raman_active": true, "kinetic_energy": "O 59%, Ge 18%, Sr 17%", "motion": "bends Ge₂O₇ groups"}, {"frequency_cm-1": 162, "symmetry": "B (⊥ b)", "relative_intensity": 4, "raman_active": true, "kinetic_energy": "O 51%, Sr 22%, Ge 16%"}, {"frequency_cm-1": 185, "symmetry": "A (∥ b)", "relative_intensity": 13, "raman_active": true, "kinetic_energy": "O 64%, Hf 28%"}, {"frequency_cm-1": 190, "symmetry": "B (⊥ b)", "relative_intensity": 11, "raman_active": true, "kinetic_energy": "O 32%, Hf 31%, Ge 31%"}, {"frequency_cm-1": 224, "symmetry": "B (⊥ b)", "relative_intensity": 35, "raman_active": true, "kinetic_energy": "O 57%, Hf 33%"}, {"frequency_cm-1": 226, "symmetry": "A (∥ b)", "relative_intensity": 4, "raman_active": true, "kinetic_energy": "O 42%, Sr 29%, Ge 28%"}, {"frequency_cm-1": 270, "symmetry": "A (∥ b)", "relative_intensity": 3, "raman_active": true, "kinetic_energy": "Ge 44%, O 37%, Hf 17%"}, {"frequency_cm-1": 273, "symmetry": "B (⊥ b)", "relative_intensity": 39, "raman_active": true, "kinetic_energy": "O 76%, Ge 23%", "motion": "bends Ge₂O₇ groups"}, {"frequency_cm-1": 302, "symmetry": "B (⊥ b)", "relative_intensity": 5, "raman_active": true, "kinetic_energy": "O 64%, Ge 22%"}, {"frequency_cm-1": 308, "symmetry": "A (∥ b)", "relative_intensity": 1, "raman_active": true, "kinetic_energy": "O 77%, Ge 19%", "motion": "bends Ge₂O₇ groups"}, {"frequency_cm-1": 319, "symmetry": "B (⊥ b)", "relative_intensity": 13, "raman_active": true, "kinetic_energy": "O 59%, Ge 27%", "motion": "bends Ge₂O₇ groups"}, {"frequency_cm-1": 337, "symmetry": "A (∥ b)", "relative_intensity": 8, "raman_active": true, "kinetic_energy": "O 72%, Ge 26%", "motion": "bends Ge₂O₇ groups"}, {"frequency_cm-1": 340, "symmetry": "B (⊥ b)", "relative_intensity": 3, "raman_active": true, "kinetic_energy": "O 68%, Ge 23%"}, {"frequency_cm-1": 377, "symmetry": "A (∥ b)", "relative_intensity": 8, "raman_active": true, "kinetic_energy": "O 64%, Ge 33%", "motion": "bends Ge₂O₇ groups"}, {"frequency_cm-1": 404, "symmetry": "A (∥ b)", "relative_intensity": 11, "raman_active": true, "kinetic_energy": "O 97%", "motion": "bends Ge₂O₇ groups"}, {"frequency_cm-1": 409, "symmetry": "B (⊥ b)", "relative_intensity": 8, "raman_active": true, "kinetic_energy": "O 93%", "motion": "bends Ge₂O₇ groups"}, {"frequency_cm-1": 462, "symmetry": "A (∥ b)", "relative_intensity": 37, "raman_active": true, "kinetic_energy": "O 67%, Ge 33%", "motion": "stretches Ge–O symmetrically"}, {"frequency_cm-1": 479, "symmetry": "B (⊥ b)", "relative_intensity": 37, "raman_active": true, "kinetic_energy": "O 85%", "motion": "bends Ge₂O₇ groups"}, {"frequency_cm-1": 525, "symmetry": "A (∥ b)", "relative_intensity": 0, "raman_active": true, "kinetic_energy": "O 95%", "motion": "bends Ge₂O₇ groups"}, {"frequency_cm-1": 727, "symmetry": "B (⊥ b)", "relative_intensity": 100, "raman_active": true, "kinetic_energy": "O 87%", "motion": "stretches Ge–O antisymmetrically"}, {"frequency_cm-1": 746, "symmetry": "A (∥ b)", "relative_intensity": 81, "raman_active": true, "kinetic_energy": "O 88%", "motion": "stretches Ge–O antisymmetrically"}, {"frequency_cm-1": 754, "symmetry": "B (⊥ b)", "relative_intensity": 89, "raman_active": true, "kinetic_energy": "O 84%, Ge 16%", "motion": "stretches Ge–O antisymmetrically"}, {"frequency_cm-1": 768, "symmetry": "B (⊥ b)", "relative_intensity": 9, "raman_active": true, "kinetic_energy": "O 90%", "motion": "stretches Ge–O"}, {"frequency_cm-1": 787, "symmetry": "A (∥ b)", "relative_intensity": 2, "raman_active": true, "kinetic_energy": "O 86%", "motion": "stretches Ge–O antisymmetrically"}, {"frequency_cm-1": 858, "symmetry": "B (⊥ b)", "relative_intensity": 1, "raman_active": true, "kinetic_energy": "O 99%", "motion": "stretches Ge–O"}, {"frequency_cm-1": 878, "symmetry": "A (∥ b)", "relative_intensity": 0, "raman_active": true, "kinetic_energy": "O 97%", "motion": "stretches Ge–O symmetrically"}]}, "ground_state": {"method": "r²SCAN", "program": "dft", "energy_above_hull_meV_per_atom": 10, "magnetic_order": "none"}, "notes_on_the_results": {"notes": ["The second strongest line, at 754 cm⁻¹, is 89% as strong as the strongest, so a small error could make them change places.", "The Born charges, as means over directions and each element's atoms, are 2.51 for Sr, 5.25 for Hf, 3.58 for Ge and −2.13 for O. A line's dipole needn't follow from the mean Born charges, since their principal values run from −3.77 to −1.24 for O."]}, "run_times": {"this_property": ["r²SCAN DFPT Γ-point phonons, permittivity and Born charges with their ground state (11 atoms, 64 k-points, further k-points of its own for the field's response): 31 s on 16 vCPUs (AMD EPYC)."]}}